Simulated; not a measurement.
{"formula": "Fe11Si5", "space_group": "Pm-3m", "property": "surface energy and work function", "of": {"face": "(1 1 1)", "terminations": ["4 Fe, with 4 Si at 0.80 Å beneath it as cut", "Fe3Si, with 4 Fe at 0.80 Å beneath it as cut"]}, "method": {"name": "r²SCAN on a slab", "program": "dft"}, "notes": ["Those differ slightly, which adds to the error of any difference between the runs, and can by itself fail a check.", "The cut breaks 45.2 Fe–Fe (2.41 to 2.80 Å) and 39.6 Fe–Si (2.37 to 2.77 Å) bonds per nm², for the two new faces together.", "The slab's two sides differ, so its energy and stress are their means, and any pair of numbers is in the order of the terminations.", "The slab is bare and stoichiometric. A learned potential (PET-OMat) chose its cut and starting positions, from which r²SCAN relaxed it, with its middle held.", "The remaining notes are on the crystal's structure and ground state.", "r²SCAN puts the magnetic metals Cr, Fe and Co too low in energy beside many of their compounds, so one that has been made can seem unstable, most of all where that element is among its competing phases.", "r²SCAN can give a metal moments that are too large, or that the real one lacks, and can choose the wrong order."], "caution": "Some of these results are doubtful; see the notes after them.", "structure": {"cell": {"a": 5.536}, "sites": [["Fe", "3c", 0, 0.5, 0.5], ["Fe", "8g", 0.2471, 0.2471, 0.2471], ["Si", "1a", 0, 0, 0], ["Si", "1b", 0.5, 0.5, 0.5], ["Si", "3d", 0.5, 0, 0]], "relaxed_in": "r²SCAN", "starting_structure": "a calculated one from the Materials Project", "slab": {"atoms": 64, "thickness_A": 12.8, "surface_cell": {"a": 7.83, "b": 7.83, "gamma": 60.0}}}, "values": {"mean_surface_energy_J_per_m2": null, "work_function_eV": null}, "ground_state": {"method": "r²SCAN", "program": "dft", "energy_above_hull_meV_per_atom": 64, "magnetic_order": "ferromagnetic", "kind_of_order_is_decided_in_this_method": false}, "notes_on_the_results": {"notes": ["The slab, or the cell that it's set against, may not have kept the crystal's state of spins and orbitals. So its figures are unreliable, and none is given as a value.", "The remaining notes are on the crystal's structure and ground state.", "The magnetic order is undecided, since the lowest states are too close to rank with confidence."], "on_the_method": {"known_error": "None applies, since it gives no value."}}, "run_times": {"this_property": ["The learned potential PET-OMat, first guess at the structure, which DFT may not use (16 atoms): 9 s on 4 vCPUs (AMD EPYC).", "The learned potential PET-OMat, screening and relaxations of candidate slabs, 4 runs: from 31 s (at most 96 atoms, 1 face) to 74 s (at most 96 atoms, 7 faces) on 16 vCPUs (AMD EPYC), summing to 3.2 min.", "r²SCAN relaxation in a fixed cell, 2 runs (spin-polarised, cell with vacuum): 66 s (32 atoms, 49 k-points, 6 steps) and 3.9 min (48 atoms, 35 k-points, 8 steps) on 16 vCPUs (AMD EPYC).", "r²SCAN single point, 4 runs (spin-polarised): from 30 s (16 atoms, 1,029 k-points) to 3.8 min (48 atoms, 70 k-points, cell with vacuum) on 16 vCPUs (AMD EPYC), summing to 6.1 min.", "r²SCAN single point, 2 runs (spin-polarised, cell with vacuum): 5.4 min (32 atoms, 100 k-points) and 12 min (64 atoms, 49 k-points) on 16 vCPUs (AMD EPYC).", "r²SCAN relaxation in a fixed cell, with its SCF unconverged, 2 runs (64 atoms, 25 k-points, spin-polarised, cell with vacuum): 39 min (3 steps) and 54 min on 16 vCPUs (AMD EPYC).", "r²SCAN relaxation in a fixed cell (64 atoms, 25 k-points, spin-polarised, cell with vacuum, 10 steps): 1.7 h on 32 vCPUs (AMD EPYC).", "r²SCAN relaxation in a fixed cell, unfinished (64 atoms, 25 k-points, spin-polarised, cell with vacuum): 5.0 h on 32 vCPUs (AMD EPYC).", "Together these used 247 vCPU-hours.", "These runs were for 4 cuts of its faces together."]}}